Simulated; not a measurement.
{"formula": "Y2Pt3Ge", "space_group": "R-3m", "property": "plasma frequency and Fermi velocity", "method": {"name": "r²SCAN", "program": "The DFT code and BoltzTraP2 26.3.1", "known_error": "In our tests on 28 metals, its plasma frequencies missed the measured ones by 13% in the median and were mostly too high, most of all in the magnets Fe and FeSn, at 1.7 and 2.6 times the measured."}, "notes": ["BoltzTraP2 interpolated the bands from 231 irreducible k-points. The sums over the Fermi surface are at 300 K, without spin–orbit coupling. The plasma frequency is Drude's, unscreened. All electrons are taken to have one mean free path λ, which isn't calculated. Correlations that make electrons heavier are left out."], "structure": {"cell": {"a": 5.507, "c": 12.655}, "sites": [["Y", "6c", 0, 0, 0.3752], ["Pt", "9d", 0.5, 0, 0.5], ["Ge", "3a", 0, 0, 0]], "relaxed_in": "r²SCAN", "starting_structure": "a calculated one from the Alexandria database"}, "values": {"plasma_frequency_eV": 4.52, "rms_fermi_velocity_1e5_m_per_s": 6.58, "resistivity_times_mean_free_path_1e-16_ohm_m2": 17.0, "lowest_plasma_frequency_eV": 3.44, "highest_plasma_frequency_eV": 6.13, "resistivity_times_mean_free_path_along_best_axis_1e-16_ohm_m2": 10.1, "resistivity_times_mean_free_path_along_worst_axis_1e-16_ohm_m2": 25.7}, "ground_state": {"method": "r²SCAN", "program": "dft", "energy_above_hull_meV_per_atom": 107, "magnetic_order": "none"}, "notes_on_the_results": {"notes": ["The plasma frequency is 3.44 eV in the ab plane and 6.13 along c, with a root mean square of 4.52. On their own k-mesh, these sums have 0.33 states per eV and atom at the Fermi level.", "The resistivity times λ is 25.7 × 10⁻¹⁶ Ω m² in the ab plane and 10.1 along c, with a harmonic mean of 17.0."]}, "run_times": {"this_property": ["r²SCAN single point with band energies, 2 runs (6 atoms, 500 k-points): 16 s (bands at 85 k-points) and 26 s (bands at 231 k-points) on 4 vCPUs (Intel Xeon).", "r²SCAN single point with band energies (6 atoms, 500 k-points, bands at 320 k-points): 11 s on 16 vCPUs (Intel Xeon).", "BoltzTraP2, band interpolation and Boltzmann transport, 2 runs (6 atoms, 5 bands): 9 s (85 irreducible k-points) and 9 s (231 irreducible k-points) on 4 vCPUs (AMD EPYC).", "Together these used 6.9 vCPU-minutes."]}}